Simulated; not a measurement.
{"material": "HfSi on CdSe(000-1)", "family": "semiconductors under one contact", "design": {"semiconductor": "CdSe", "face": "(000-1)", "contact": "HfSi"}, "name": "HfSi on CdSe(000-1)", "semiconductor": "CdSe", "semiconductor_face": "(000-1)", "contact": "HfSi", "contact_structure": "FeB type", "contact_space_group": "Pnma", "spin": "none, so any magnetic order is left out", "terminating_element": null, "segregated_element": null, "method": "Periodic cells of alternating semiconductor and contact, each with two interfaces and its own orientation of the contact, which takes the strain. The learned potential PET-MAD chose each cell's endings and arrangement. Our DFT code then relaxed all but the semiconductor's middle in r²SCAN (PAW, 480 eV). A barrier joins r²SCAN's Fermi level to the bulk's HSE06 band edges through the electrostatic potential in that middle, with spin–orbit coupling in the valence edge. It is the named face's, and the interface energy is the mean of that face's and the opposite one's. The interface energy is against the bulk semiconductor and the strained contact, whose strain energy is the learned potential's, at the chemical potentials given, which are in the middle of any range that is left free, and against the pure element for any added atoms. That with no reservoir has each cell at the potentials that favour it least, of those that the two crystals allow. A relaxation has settled once its forces are under 0.12 eV/Å and the next step promises under 0.03 eV, or once they are under 0.35 eV/Å and two steps have gained under 0.03 eV.", "check_against_measurements": {"summary": "The calculated electron barriers were compared with 84 published values, for cleanly laid metals and a few silicides on 16 semiconductors, and their difference between two semiconductors under one contact was 0.42 eV off (root mean square), or 0.38 eV without two partly finished cases. Diamond, SiC, GaN and ZnO were then set aside, as their barriers had been 0.6 to 1.2 eV off in separate checks of changing the contact, and on the other eleven it was 0.30 eV off, against 0.58 eV for predicting none, with barriers that were 0.16 eV too low on average, and nearly 0.4 eV on ZnS, ZnTe and CdTe. The difference between two contacts on one III–V crystal was worse than predicting none, and so was that between two nitrides or other such compounds on Si or Ge. On Ge, counting a later comparison, six of the seven contacts that were calculated under 0.35 eV measure 0.49 to 0.60. The ordered alloys, InAs, GaSb, AlSb, AlP, BP, BAs, BeTe, CdSe, the polar faces of CdS, compound contacts on any of these but Si and Ge, hole barriers, interface energies and the effect of changing the face are unchecked.", "properties": {"electron barrier": {"bar": "missed, with an error in a change of 0.42 eV, against a bar of 0.40 and 1.50 for predicting no change, once two partly finished cases are counted", "least_change_taken_as_resolved": "0.45 eV"}}, "failed": {"a barrier's change between two contacts on one III–V crystal": "an error in a change of 0.22 eV, against a bar of 0.40 and 0.17 for predicting no change", "a barrier's change between two nitrides or other such compounds on Si or Ge": "an error in a change of 0.36 eV, against a bar of 0.40 and 0.26 for predicting no change"}}, "notes": ["on this polar face the barrier is rough, as the potential's slope in the semiconductor's middle is followed in a straight line to the face", "every interface is clean and at 0 K; the search lets the outer 3 to 4 Å of each crystal mix, which for a reactive metal can take up most or all of the contact, as that may be only 11 Å thick", "the search is short and can miss the lowest arrangement, and the barriers have no image lowering or band bending", "the k-mesh is shifted to leave out the zone's centre, so states at a band's very edge aren't sampled; a negative barrier means that the Fermi level lies in the band, and its size is rough", "VASP supplied the band edges' small steps from the k-mesh to the true extrema, and the spin–orbit shift", "the search could add or remove outer atoms, so the element that meets the contact needn't be the one that usually ends this face"], "caution": "Some of these results are doubtful; see the notes after them.", "electron_barrier_eV": 0.77, "hole_barrier_eV": 0.64, "hse06_band_gap_eV": 1.41, "interface_energy_J_per_m2": 0.09, "interface_energy_with_no_reservoir_J_per_m2": 1.23, "values_are": "means over the cells", "cells_without_a_result": 0, "barrier_standard_error_eV": 0.73, "barrier_standard_error_is": "from these cells' scatter", "chemical_potentials_against_the_elements_eV": {"Cd": -0.76, "Se": -0.76, "Hf": -0.86, "Si": -0.86}, "cells": [{"contact_face": "(100)", "contact_strains_percent": [4.0, -0.2], "area_angstrom2": 81.8, "formula": "Cd35Hf40Se42Si32", "electron_barrier_eV": 0.05, "hole_barrier_eV": 1.37, "interface_energy_J_per_m2": -0.04, "rough_electron_barrier_at_the_opposite_face_eV": -0.46, "k_mesh": [4, 4, 1], "largest_force_eV_per_angstrom": 0.102, "relaxation_settled": true, "thickest_mixed_layer_angstrom": 0.0, "contact_atoms": 72, "contact_atoms_over_3.6_angstrom_from_the_semiconductors": 49, "structure_from_the_learned_potential": {"lattice_angstrom": [[6.519, 3.764, 0.0], [-8.692, 7.528, 0.0], [2.851, 1.632, 42.718]], "species": ["Si", "Si", "Si", "Si", "Si", "Si", "Si", "Si", "Hf", "Hf", "Hf", "Hf", "Hf", "Hf", "Hf", "Hf", "Se", "Se", "Se", "Se", "Se", "Se", "Cd", "Cd", "Cd", "Cd", "Cd", "Se", "Se", "Se", "Se", "Se", "Cd", "Cd", "Cd", "Cd", "Cd", "Se", "Se", "Se", "Se", "Se", "Cd", "Cd", "Cd", "Cd", "Cd", "Se", "Se", "Se", "Se", "Se", "Cd", "Cd", "Cd", "Cd", "Cd", "Se", "Se", "Se", "Se", "Se", "Cd", "Cd", "Cd", "Cd", "Cd", "Se", "Se", "Se", "Se", "Se", "Cd", "Cd", "Cd", "Cd", "Cd", "Se", "Se", "Se", "Se", "Se", "Cd", "Cd", "Cd", "Cd", "Cd", "Se", "Se", "Se", "Se", "Se", "Se", "Hf", "Hf", "Hf", "Hf", "Hf", "Hf", "Hf", "Hf", "Si", "Si", "Si", "Si", "Si", "Si", "Si", "Si", "Hf", "Hf", "Hf", "Hf", "Hf", "Hf", "Hf", "Hf", "Si", "Si", "Si", "Si", "Si", "Si", "Si", "Si", "Hf", "Hf", "Hf", "Hf", "Hf", "Hf", "Hf", "Hf", "Si", "Si", "Si", "Si", "Si", "Si", "Si", "Si", "Hf", "Hf", "Hf", "Hf", "Hf", "Hf", "Hf", "Hf"], "cartesian_positions_angstrom": [[-4.779, 5.735, -15.741], [-1.519, 7.618, -15.74], [1.18, 2.928, -15.513], [4.432, 4.812, -15.508], [0.833, 7.294, -15.144], [0.316, 0.654, -15.123], [-2.422, 5.418, -15.124], [3.583, 2.542, -15.111], [-3.808, 7.821, -14.322], [-0.542, 9.701, -14.317], [2.131, 5.02, -14.047], [-1.109, 3.117, -14.037], [-4.142, 4.583, -13.255], [-0.835, 6.484, -13.243], [1.983, 1.508, -13.232], [5.272, 3.414, -13.217], [-2.152, 8.721, -12.32], [-5.371, 6.86, -12.258], [2.982, 3.536, -11.839], [-1.948, 4.551, -11.795], [-0.208, 1.594, -11.726], [1.298, 6.521, -11.678], [-2.156, 3.762, -9.22], [2.184, 3.779, -9.275], [0.024, 7.476, -9.262], [-0.029, 0.072, -9.304], [-4.377, 7.514, -9.326], [2.18, 1.248, -8.47], [-4.356, 5.035, -8.464], [-2.176, 8.798, -8.562], [4.33, 5.044, -8.403], [0.028, 4.99, -8.4], [2.173, 1.255, -5.757], [-4.346, 5.018, -5.757], [-2.173, 8.782, -5.757], [4.346, 5.018, -5.757], [0.0, 5.018, -5.757], [-4.346, 7.528, -4.877], [-2.173, 3.764, -4.877], [0.0, 7.528, -4.877], [0.0, 0.0, -4.877], [2.173, 3.764, -4.877], [-4.346, 7.528, -2.212], [-2.173, 3.764, -2.212], [0.0, 7.528, -2.212], [0.0, 0.0, -2.212], [2.173, 3.764, -2.212], [2.173, 1.255, -1.332], [-4.346, 5.018, -1.332], [-2.173, 8.782, -1.332], [4.346, 5.018, -1.332], [0.0, 5.018, -1.332], [2.173, 1.255, 1.332], [-4.346, 5.018, 1.332], [-2.173, 8.782, 1.332], [4.346, 5.018, 1.332], [0.0, 5.018, 1.332], [-4.346, 7.528, 2.212], [-2.173, 3.764, 2.212], [0.0, 7.528, 2.212], [0.0, 0.0, 2.212], [2.173, 3.764, 2.212], [-4.346, 7.528, 4.877], [-2.173, 3.764, 4.877], [0.0, 7.528, 4.877], [0.0, 0.0, 4.877], [2.173, 3.764, 4.877], [2.173, 1.255, 5.757], [-4.346, 5.018, 5.757], [-2.173, 8.782, 5.757], [4.346, 5.018, 5.757], [0.0, 5.018, 5.757], [2.156, 1.312, 8.415], [-4.42, 5.079, 8.364], [-2.238, 8.793, 8.42], [4.312, 4.892, 8.417], [0.047, 4.913, 8.339], [2.157, 3.803, 9.478], [-2.122, 11.255, 9.422], [-2.261, 3.752, 9.274], [-4.406, 7.542, 9.38], [0.066, 7.432, 9.462], [1.981, 6.299, 10.9], [-1.629, 5.306, 11.373], [-1.32, 10.386, 11.796], [-2.17, 7.786, 12.496], [-5.014, 7.118, 12.05], [0.15, 3.76, 12.759], [3.471, 5.524, 12.813], [0.378, 7.179, 14.006], [3.15, 2.309, 14.041], [-2.931, 5.222, 14.105], [6.388, 4.256, 14.067], [1.722, 4.729, 14.678], [-1.487, 2.909, 14.696], [-0.963, 9.477, 14.832], [-4.228, 7.572, 14.912], [-1.26, 6.223, 15.957], [1.957, 8.086, 15.989], [4.722, 3.332, 15.968], [1.488, 1.466, 15.974], [3.414, 5.622, 16.663], [-5.835, 6.573, 16.737], [0.16, 3.736, 16.686], [-2.552, 8.467, 16.727], [1.063, 5.919, 17.348], [-2.194, 4.049, 17.346], [-1.657, 10.644, 17.388], [-4.907, 8.755, 17.407], [-0.274, 8.247, 18.258], [-0.822, 1.669, 18.252], [-3.527, 6.37, 18.255], [2.445, 3.55, 18.253], [-0.54, 4.944, 19.3], [-3.25, 9.657, 19.326], [2.72, 6.826, 19.293], [-6.521, 7.77, 19.325], [-1.932, 7.361, 20.211], [4.036, 4.552, 20.202], [-5.191, 5.48, 20.207], [0.777, 2.669, 20.201], [0.434, 7.029, 20.78], [6.399, 4.225, 20.786], [-2.828, 5.147, 20.778], [3.141, 2.34, 20.784], [-0.964, 9.452, 21.673], [-1.507, 2.862, 21.697], [-4.224, 7.57, 21.673], [1.752, 4.743, 21.696], [-1.23, 6.146, 22.733], [4.732, 3.348, 22.738], [2.031, 8.028, 22.733], [1.473, 1.466, 22.738], [-2.561, 8.456, 23.608], [3.421, 5.62, 23.654], [-5.821, 6.574, 23.608], [0.161, 3.738, 23.655], [1.059, 5.948, 24.233], [-1.67, 10.673, 24.187], [-2.2, 4.065, 24.237], [-4.928, 8.792, 24.189], [-0.264, 8.247, 25.063], [-0.821, 1.677, 25.166], [-3.525, 6.366, 25.061], [2.437, 3.558, 25.164], [-0.518, 4.928, 26.214], [-3.257, 9.664, 26.122], [2.731, 6.802, 26.212], [-6.519, 7.78, 26.118]]}, "structure_relaxed_in_r2scan": {"lattice_angstrom": [[6.519, 3.764, 0.0], [-8.692, 7.528, 0.0], [2.832, 1.63, 42.613]], "species": ["Si", "Si", "Si", "Si", "Si", "Si", "Si", "Si", "Hf", "Hf", "Hf", "Hf", "Hf", "Hf", "Hf", "Hf", "Se", "Se", "Se", "Se", "Se", "Se", "Cd", "Cd", "Cd", "Cd", "Cd", "Se", "Se", "Se", "Se", "Se", "Cd", "Cd", "Cd", "Cd", "Cd", "Se", "Se", "Se", "Se", "Se", "Cd", "Cd", "Cd", "Cd", "Cd", "Se", "Se", "Se", "Se", "Se", "Cd", "Cd", "Cd", "Cd", "Cd", "Se", "Se", "Se", "Se", "Se", "Cd", "Cd", "Cd", "Cd", "Cd", "Se", "Se", "Se", "Se", "Se", "Cd", "Cd", "Cd", "Cd", "Cd", "Se", "Se", "Se", "Se", "Se", "Cd", "Cd", "Cd", "Cd", "Cd", "Se", "Se", "Se", "Se", "Se", "Se", "Hf", "Hf", "Hf", "Hf", "Hf", "Hf", "Hf", "Hf", "Si", "Si", "Si", "Si", "Si", "Si", "Si", "Si", "Hf", "Hf", "Hf", "Hf", "Hf", "Hf", "Hf", "Hf", "Si", "Si", "Si", "Si", "Si", "Si", "Si", "Si", "Hf", "Hf", "Hf", "Hf", "Hf", "Hf", "Hf", "Hf", "Si", "Si", "Si", "Si", "Si", "Si", "Si", "Si", "Hf", "Hf", "Hf", "Hf", "Hf", "Hf", "Hf", "Hf"], "cartesian_positions_angstrom": [[-4.773, 5.744, -15.711], [-1.515, 7.631, -15.717], [1.18, 2.956, -15.466], [4.433, 4.82, -15.487], [0.825, 7.32, -15.084], [0.325, 0.653, -15.094], [-2.421, 5.441, -15.068], [3.594, 2.534, -15.077], [-3.79, 7.816, -14.306], [-0.541, 9.696, -14.306], [2.176, 5.004, -13.998], [-1.103, 3.074, -14.006], [-4.166, 4.642, -13.222], [-0.877, 6.563, -13.2], [1.99, 1.506, -13.204], [5.277, 3.419, -13.188], [-2.159, 8.756, -12.279], [-5.372, 6.887, -12.209], [3.01, 3.505, -11.789], [-1.937, 4.561, -11.798], [-0.182, 1.604, -11.686], [1.326, 6.513, -11.676], [-2.182, 3.731, -9.266], [2.148, 3.773, -9.277], [0.017, 7.46, -9.344], [-0.05, 0.045, -9.367], [-4.4, 7.51, -9.386], [2.164, 1.23, -8.44], [-4.371, 5.032, -8.449], [-2.183, 8.778, -8.54], [4.32, 5.025, -8.381], [-0.004, 4.988, -8.384], [2.173, 1.255, -5.757], [-4.346, 5.018, -5.757], [-2.173, 8.782, -5.757], [4.346, 5.018, -5.757], [0.0, 5.018, -5.757], [-4.346, 7.528, -4.877], [-2.173, 3.764, -4.877], [0.0, 7.528, -4.877], [0.0, 0.0, -4.877], [2.173, 3.764, -4.877], [-4.346, 7.528, -2.212], [-2.173, 3.764, -2.212], [0.0, 7.528, -2.212], [0.0, 0.0, -2.212], [2.173, 3.764, -2.212], [2.173, 1.255, -1.332], [-4.346, 5.018, -1.332], [-2.173, 8.782, -1.332], [4.346, 5.018, -1.332], [0.0, 5.018, -1.332], [2.173, 1.255, 1.332], [-4.346, 5.018, 1.332], [-2.173, 8.782, 1.332], [4.346, 5.018, 1.332], [0.0, 5.018, 1.332], [-4.346, 7.528, 2.212], [-2.173, 3.764, 2.212], [0.0, 7.528, 2.212], [0.0, 0.0, 2.212], [2.173, 3.764, 2.212], [-4.346, 7.528, 4.877], [-2.173, 3.764, 4.877], [0.0, 7.528, 4.877], [0.0, 0.0, 4.877], [2.173, 3.764, 4.877], [2.173, 1.255, 5.757], [-4.346, 5.018, 5.757], [-2.173, 8.782, 5.757], [4.346, 5.018, 5.757], [0.0, 5.018, 5.757], [2.136, 1.337, 8.447], [-4.358, 5.086, 8.39], [-2.233, 8.806, 8.459], [4.302, 4.922, 8.479], [0.053, 4.903, 8.37], [2.157, 3.795, 9.47], [-2.132, 11.265, 9.423], [-2.218, 3.767, 9.265], [-4.412, 7.555, 9.351], [0.091, 7.446, 9.397], [1.778, 6.403, 11.127], [-1.629, 5.279, 11.462], [-1.25, 10.379, 11.845], [-2.215, 7.822, 12.556], [-4.986, 7.15, 12.05], [0.166, 3.726, 12.729], [3.478, 5.5, 12.755], [0.369, 7.165, 14.039], [3.138, 2.331, 14.083], [-2.933, 5.207, 14.123], [6.366, 4.282, 14.102], [1.723, 4.718, 14.675], [-1.506, 2.91, 14.696], [-1.016, 9.476, 14.865], [-4.21, 7.611, 14.931], [-1.265, 6.194, 15.995], [1.968, 8.068, 16.016], [4.749, 3.298, 16.007], [1.488, 1.441, 16.014], [3.418, 5.604, 16.667], [-5.834, 6.564, 16.719], [0.162, 3.718, 16.68], [-2.556, 8.449, 16.771], [1.054, 5.925, 17.388], [-2.202, 4.05, 17.397], [-1.655, 10.638, 17.424], [-4.91, 8.745, 17.433], [-0.276, 8.252, 18.266], [-0.832, 1.67, 18.264], [-3.545, 6.365, 18.26], [2.427, 3.554, 18.263], [-0.551, 4.955, 19.325], [-3.261, 9.661, 19.356], [2.708, 6.83, 19.326], [-6.522, 7.771, 19.354], [-1.941, 7.363, 20.194], [4.02, 4.565, 20.194], [-5.2, 5.481, 20.198], [0.759, 2.681, 20.191], [0.431, 7.019, 20.795], [6.402, 4.211, 20.799], [-2.828, 5.136, 20.79], [3.14, 2.326, 20.797], [-0.966, 9.441, 21.647], [-1.502, 2.848, 21.691], [-4.223, 7.56, 21.65], [1.755, 4.724, 21.692], [-1.232, 6.133, 22.734], [4.727, 3.345, 22.728], [2.03, 8.017, 22.737], [1.468, 1.463, 22.729], [-2.562, 8.448, 23.563], [3.419, 5.611, 23.634], [-5.822, 6.564, 23.562], [0.158, 3.728, 23.64], [1.044, 5.96, 24.228], [-1.681, 10.682, 24.159], [-2.215, 4.076, 24.229], [-4.94, 8.799, 24.16], [-0.277, 8.252, 25.014], [-0.837, 1.672, 25.112], [-3.538, 6.372, 25.01], [2.427, 3.566, 25.118], [-0.54, 4.936, 26.202], [-3.269, 9.672, 26.071], [2.719, 6.812, 26.2], [-6.533, 7.787, 26.065]]}}, {"contact_face": "(101)", "contact_strains_percent": [0.7, -0.2], "area_angstrom2": 65.4, "formula": "Cd26Hf28Se33Si24", "electron_barrier_eV": 1.5, "hole_barrier_eV": -0.08, "interface_energy_J_per_m2": 0.22, "rough_electron_barrier_at_the_opposite_face_eV": -0.4, "depth_of_the_deepest_atom_whose_bonding_differs_from_the_bulks_angstrom": 3.4, "k_mesh": [4, 4, 1], "largest_force_eV_per_angstrom": 0.058, "relaxation_settled": true, "thickest_mixed_layer_angstrom": 0.0, "contact_atoms": 52, "contact_atoms_over_3.6_angstrom_from_the_semiconductors": 36, "structure_from_the_learned_potential": {"lattice_angstrom": [[6.519, 3.764, 0.0], [-4.346, 7.528, 0.0], [0.747, -3.341, 40.025]], "species": ["Hf", "Hf", "Si", "Si", "Si", "Si", "Si", "Si", "Si", "Si", "Hf", "Hf", "Hf", "Hf", "Hf", "Hf", "Se", "Se", "Se", "Se", "Se", "Cd", "Cd", "Cd", "Cd", "Se", "Se", "Se", "Se", "Cd", "Cd", "Cd", "Cd", "Se", "Se", "Se", "Se", "Cd", "Cd", "Cd", "Cd", "Se", "Se", "Se", "Se", "Cd", "Cd", "Cd", "Cd", "Se", "Se", "Se", "Se", "Cd", "Cd", "Cd", "Cd", "Se", "Se", "Se", "Se", "Cd", "Cd", "Cd", "Cd", "Se", "Se", "Se", "Se", "Cd", "Cd", "Se", "Se", "Se", "Se", "Hf", "Hf", "Hf", "Hf", "Hf", "Hf", "Si", "Si", "Si", "Si", "Si", "Si", "Si", "Si", "Hf", "Hf", "Hf", "Hf", "Hf", "Hf", "Hf", "Hf", "Si", "Si", "Si", "Si", "Si", "Si", "Si", "Si", "Hf", "Hf", "Hf", "Hf", "Hf", "Hf"], "cartesian_positions_angstrom": [[0.05, 2.021, -16.252], [3.334, 3.917, -16.244], [0.711, 4.666, -16.202], [3.958, 6.567, -16.116], [0.456, 8.958, -15.772], [-2.868, 7.04, -15.762], [2.445, 1.668, -15.07], [5.7, 3.568, -14.986], [-1.11, 4.108, -14.707], [2.101, 5.945, -14.695], [-0.464, 6.718, -14.605], [2.812, 8.563, -14.289], [1.304, 3.598, -13.632], [4.561, 5.546, -13.52], [-0.076, 9.708, -13.165], [-3.253, 7.909, -13.139], [-0.833, 7.397, -12.022], [3.255, 7.193, -11.974], [2.084, 9.882, -11.746], [3.117, 3.968, -11.742], [0.01, 2.262, -11.713], [-2.176, 3.821, -9.571], [0.046, 7.511, -9.333], [2.221, 3.796, -9.104], [6.505, 3.772, -9.14], [2.18, 8.753, -8.408], [2.213, 1.246, -8.453], [4.386, 5.129, -8.415], [-0.034, 5.005, -8.512], [2.173, 8.782, -5.757], [2.173, 1.255, -5.757], [4.346, 5.018, -5.757], [0.0, 5.018, -5.757], [4.346, 7.528, -4.877], [0.0, 7.528, -4.877], [0.0, 0.0, -4.877], [2.173, 3.764, -4.877], [4.346, 7.528, -2.212], [0.0, 7.528, -2.212], [0.0, 0.0, -2.212], [2.173, 3.764, -2.212], [2.173, 8.782, -1.332], [2.173, 1.255, -1.332], [4.346, 5.018, -1.332], [0.0, 5.018, -1.332], [2.173, 8.782, 1.332], [2.173, 1.255, 1.332], [4.346, 5.018, 1.332], [0.0, 5.018, 1.332], [4.346, 7.528, 2.212], [0.0, 7.528, 2.212], [0.0, 0.0, 2.212], [2.173, 3.764, 2.212], [4.346, 7.528, 4.877], [0.0, 7.528, 4.877], [0.0, 0.0, 4.877], [2.173, 3.764, 4.877], [2.173, 8.782, 5.757], [2.173, 1.255, 5.757], [4.346, 5.018, 5.757], [0.0, 5.018, 5.757], [2.333, 8.728, 8.4], [2.152, 1.438, 8.426], [4.163, 5.074, 8.481], [0.024, 4.826, 8.468], [-0.001, 7.528, 9.063], [-2.158, 3.753, 9.462], [2.168, 3.766, 9.572], [-4.346, 7.523, 9.206], [-0.203, 7.972, 11.556], [-3.833, 6.742, 11.599], [-0.721, 5.069, 12.606], [2.559, 6.965, 12.604], [1.233, 1.72, 13.308], [4.479, 3.594, 13.309], [1.405, 8.953, 13.958], [-1.866, 7.065, 13.959], [1.108, 5.693, 14.435], [-2.156, 3.815, 14.441], [2.868, 2.643, 15.357], [-0.393, 0.763, 15.358], [0.256, 3.401, 15.594], [3.516, 5.283, 15.594], [-0.044, 7.689, 15.807], [-3.304, 5.807, 15.812], [-2.327, 7.88, 16.65], [0.931, 9.761, 16.65], [1.689, 4.686, 17.05], [-1.571, 2.805, 17.052], [-0.924, 5.452, 17.102], [2.334, 7.333, 17.103], [0.875, 2.333, 18.122], [4.134, 4.216, 18.12], [-3.742, 6.564, 18.569], [-0.481, 8.447, 18.568], [-1.956, 3.475, 19.63], [1.302, 5.356, 19.63], [-1.309, 6.119, 19.702], [1.948, 8.004, 19.705], [-0.535, 1.005, 20.047], [2.731, 2.891, 20.047], [0.438, 3.092, 20.836], [3.692, 4.982, 20.834], [-3.132, 5.518, 21.187], [0.123, 7.396, 21.19], [-2.488, 8.163, 21.261], [0.77, 10.045, 21.282], [-0.699, 5.061, 22.318], [2.556, 6.96, 22.311], [-0.985, 1.764, 22.745], [2.299, 3.659, 22.749]]}, "structure_relaxed_in_r2scan": {"lattice_angstrom": [[6.519, 3.764, 0.0], [-4.346, 7.528, 0.0], [0.707, -3.259, 40.023]], "species": ["Hf", "Hf", "Si", "Si", "Si", "Si", "Si", "Si", "Si", "Si", "Hf", "Hf", "Hf", "Hf", "Hf", "Hf", "Se", "Se", "Se", "Se", "Se", "Cd", "Cd", "Cd", "Cd", "Se", "Se", "Se", "Se", "Cd", "Cd", "Cd", "Cd", "Se", "Se", "Se", "Se", "Cd", "Cd", "Cd", "Cd", "Se", "Se", "Se", "Se", "Cd", "Cd", "Cd", "Cd", "Se", "Se", "Se", "Se", "Cd", "Cd", "Cd", "Cd", "Se", "Se", "Se", "Se", "Cd", "Cd", "Cd", "Cd", "Se", "Se", "Se", "Se", "Cd", "Cd", "Se", "Se", "Se", "Se", "Hf", "Hf", "Hf", "Hf", "Hf", "Hf", "Si", "Si", "Si", "Si", "Si", "Si", "Si", "Si", "Hf", "Hf", "Hf", "Hf", "Hf", "Hf", "Hf", "Hf", "Si", "Si", "Si", "Si", "Si", "Si", "Si", "Si", "Hf", "Hf", "Hf", "Hf", "Hf", "Hf"], "cartesian_positions_angstrom": [[0.032, 2.046, -16.262], [3.315, 3.939, -16.265], [0.705, 4.667, -16.241], [3.947, 6.57, -16.162], [0.458, 8.949, -15.771], [-2.869, 7.032, -15.758], [2.437, 1.678, -15.076], [5.674, 3.599, -14.987], [-1.124, 4.121, -14.731], [2.089, 5.956, -14.72], [-0.475, 6.733, -14.663], [2.827, 8.531, -14.248], [1.289, 3.609, -13.635], [4.516, 5.61, -13.528], [-0.099, 9.734, -13.171], [-3.284, 7.936, -13.156], [-0.845, 7.406, -12.059], [3.23, 7.222, -11.922], [2.064, 9.932, -11.726], [3.09, 3.991, -11.745], [-0.02, 2.309, -11.726], [-2.159, 3.806, -9.538], [0.053, 7.516, -9.373], [2.221, 3.775, -9.118], [6.517, 3.736, -9.145], [2.188, 8.725, -8.392], [2.217, 1.228, -8.456], [4.401, 5.102, -8.419], [-0.018, 5.012, -8.51], [2.173, 8.782, -5.757], [2.173, 1.255, -5.757], [4.346, 5.018, -5.757], [0.0, 5.018, -5.757], [4.346, 7.528, -4.877], [0.0, 7.528, -4.877], [0.0, 0.0, -4.877], [2.173, 3.764, -4.877], [4.346, 7.528, -2.212], [0.0, 7.528, -2.212], [0.0, 0.0, -2.212], [2.173, 3.764, -2.212], [2.173, 8.782, -1.332], [2.173, 1.255, -1.332], [4.346, 5.018, -1.332], [0.0, 5.018, -1.332], [2.173, 8.782, 1.332], [2.173, 1.255, 1.332], [4.346, 5.018, 1.332], [0.0, 5.018, 1.332], [4.346, 7.528, 2.212], [0.0, 7.528, 2.212], [0.0, 0.0, 2.212], [2.173, 3.764, 2.212], [4.346, 7.528, 4.877], [0.0, 7.528, 4.877], [0.0, 0.0, 4.877], [2.173, 3.764, 4.877], [2.173, 8.782, 5.757], [2.173, 1.255, 5.757], [4.346, 5.018, 5.757], [0.0, 5.018, 5.757], [2.328, 8.732, 8.395], [2.152, 1.424, 8.423], [4.171, 5.058, 8.489], [0.032, 4.832, 8.471], [-0.002, 7.522, 9.078], [-2.154, 3.746, 9.435], [2.168, 3.759, 9.562], [-4.346, 7.515, 9.228], [-0.198, 7.949, 11.593], [-3.763, 6.662, 11.604], [-0.702, 5.034, 12.559], [2.588, 6.932, 12.554], [1.274, 1.674, 13.357], [4.512, 3.535, 13.354], [1.434, 8.92, 13.968], [-1.847, 7.03, 13.976], [1.124, 5.668, 14.384], [-2.134, 3.781, 14.392], [2.888, 2.616, 15.404], [-0.374, 0.734, 15.401], [0.268, 3.392, 15.53], [3.523, 5.273, 15.536], [-0.02, 7.652, 15.797], [-3.278, 5.767, 15.806], [-2.314, 7.859, 16.667], [0.949, 9.74, 16.667], [1.695, 4.681, 17.056], [-1.563, 2.799, 17.056], [-0.902, 5.42, 17.135], [2.355, 7.298, 17.127], [0.866, 2.355, 18.124], [4.125, 4.237, 18.122], [-3.746, 6.577, 18.568], [-0.486, 8.456, 18.566], [-1.98, 3.521, 19.635], [1.277, 5.402, 19.634], [-1.321, 6.143, 19.712], [1.935, 8.03, 19.713], [-0.547, 1.036, 20.038], [2.714, 2.918, 20.038], [0.406, 3.149, 20.829], [3.661, 5.037, 20.821], [-3.157, 5.565, 21.208], [0.1, 7.442, 21.204], [-2.51, 8.197, 21.254], [0.755, 10.077, 21.276], [-0.73, 5.115, 22.327], [2.528, 7.005, 22.329], [-1.026, 1.835, 22.712], [2.258, 3.733, 22.717]]}}], "notes_on_the_results": {"notes": ["in cells 1 and 2 the two interfaces together are rich in the semiconductor's anions, as the search could choose among a face's endings and add atoms; a real contact with fewer to draw on could have another barrier", "at electron barriers under 0.16 eV the Fermi level is inside r²SCAN's own conduction band, whose electrons may hold the barrier up", "at hole barriers under 0.16 eV the Fermi level is inside r²SCAN's own valence band, whose holes may hold the barrier up", "a negative interface energy may mean that the two crystals gain by reacting, or may come from where a free chemical potential was put in its range. The barrier is that of the arrangements found, and another search could give a different one", "the search could add or remove atoms at the chemical potentials given, as if from a reservoir, and the interface energy includes what that gained; had the two crystals been their only source, with pure elements left over, the same cells would give 1.23 J/m², or less if those elements reacted in turn", "the calculated gap is 0.2 to 0.4 eV narrower than the measured one"]}, "run_times": ["structure search with the learned potential PET-MAD, 3 runs (97 to 149 atoms): 525 to 1,594 s each on 16 vCPUs (AMD EPYC, Intel Xeon).", "r²SCAN relaxation in our DFT code, 2 runs (111 to 149 atoms): 269 to 1,059 s each on 16 vCPUs (AMD EPYC).", "r²SCAN single point in our DFT code (149 atoms): 939 s on 60 vCPUs (Intel Xeon).", "r²SCAN single point in our DFT code (111 atoms): 320 s on 16 vCPUs (AMD EPYC)."]}